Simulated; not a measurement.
{"formula": "KH2PO4", "space_group": "I-42d", "property": "phonon spectrum", "method": {"name": "harmonic phonons by finite displacements in r²SCAN", "program": "Our DFT code for the forces and phonopy 4.13 for the interpolation, with our own scripts for the force constants and sums", "known_error": "In our tests of r²SCAN, 11 of 136 crystals with a measured structure had an imaginary mode, and in 7 crystals whose lowest mode was at 20i to 73i cm⁻¹, VASP's lay within 9 cm⁻¹ of it."}, "notes": ["The force constants are from frozen waves at 4 distinct wavevectors, on a superlattice that is at least 12 Å across.", "The LO–TO splitting is from Born charges and ε∞ found by perturbation theory in our DFT code with r²SCAN.", "The optical frequencies at Γ are without the shift of the longitudinal modes.", "The zone's boundary is listed only where a wave doubles the cell.", "The dispersion's lines are in the reciprocal axes of the conventional cell, and run from Γ up to the wave that doubles the primitive cell. A point with * is interpolated, which is least sure for the lowest branches, and can make a real mode imaginary. At ζ = 0 the longitudinal modes have their shift for that direction. A mode with * that lies below the lowest calculated one may be the interpolation's own error.", "A negative frequency is an imaginary one.", "Wavevectors q are in the reciprocal axes of the conventional cell.", "The remaining notes are on the crystal's structure and ground state.", "A measured crystal that otherwise matches it is reported with a distortion to a lower symmetry, which the calculated one lacks.", "A real form can lie above another if it is made at high pressure or temperature. DFT can also misrank two forms, as r²SCAN puts rutile above anatase, and hcp Co above bcc.", "The gap in r²SCAN is typically 20 to 30% too narrow, by our tests."], "caution": "Some of these results are doubtful; see the notes after them.", "structure": {"cell": {"a": 7.399, "c": 6.93}, "sites": [["K", "4a", 0, 0, 0], ["H", "8d", 0.3543, 0.25, 0.125], ["P", "4b", 0, 0, 0.5], ["O", "16e", 0.0879, 0.6475, 0.8768]], "relaxed_in": "r²SCAN", "starting_structure": "a calculated one from the Materials Project"}, "values": {"has_imaginary_modes": true, "most_imaginary_frequency_cm-1": -749, "most_imaginary_at": "q = (0, 0, 1)", "highest_frequency_cm-1": 1428, "optical_frequencies_at_gamma_cm-1": [-746, -732, -732, 100, 100, 116, 124, 124, 126, 126, 159, 167, 206, 206, 222, 317, 363, 393, 393, 400, 486, 546, 546, 558, 560, 689, 689, 703, 878, 970, 1080, 1091, 1091, 1174, 1188, 1188, 1208, 1304, 1315, 1318, 1318, 1360, 1370, 1387, 1387], "highest_longitudinal_frequency_at_gamma_cm-1": 1428, "frequencies_at_zone_boundary_cm-1": {"q = (0, 0, 1)": [-749, -749, 51, 51, 78, 78, 107, 107, 120, 120, 154, 154, 162, 162, 170, 170, 289, 289, 366, 366, 381, 381, 484, 484, 570, 570, 590, 590, 685, 685, 867, 867, 932, 932, 1121, 1121, 1156, 1156, 1261, 1261, 1310, 1310, 1315, 1315, 1372, 1372, 1421, 1421], "q = (1/2, 1/2, 0)": [-744, -744, 72, 72, 93, 93, 102, 102, 115, 115, 143, 143, 162, 162, 191, 191, 233, 233, 342, 342, 451, 451, 467, 467, 546, 546, 607, 607, 692, 692, 925, 925, 937, 937, 1098, 1098, 1175, 1175, 1278, 1278, 1297, 1297, 1346, 1346, 1374, 1374, 1406, 1406], "q = (1/2, 0, 1/2)": [-736, -728, -88, 58, 81, 90, 109, 113, 118, 128, 133, 135, 136, 139, 188, 206, 206, 314, 326, 362, 378, 431, 462, 475, 504, 565, 573, 647, 685, 698, 746, 908, 949, 1017, 1085, 1106, 1176, 1193, 1218, 1226, 1310, 1313, 1336, 1339, 1372, 1376, 1380, 1390]}, "dispersion_cm-1": {"(ζ, 0, 0)": {"ζ = 0": [-746, -732, 0, 0, 0, 72, 100, 101, 116, 124, 124, 126, 159, 167, 202, 206, 222, 317, 350, 363, 393, 400, 481, 486, 546, 558, 560, 685, 689, 703, 850, 878, 970, 1080, 1091, 1112, 1174, 1188, 1208, 1304, 1315, 1317, 1318, 1360, 1370, 1386, 1387, 1428], "ζ = 5/12*": [-788, -703, 28, 44, 87, 99, 101, 108, 118, 121, 126, 130, 161, 167, 182, 202, 212, 325, 327, 358, 367, 458, 466, 484, 547, 553, 570, 661, 685, 698, 856, 897, 954, 1015, 1090, 1120, 1162, 1188, 1217, 1293, 1311, 1313, 1340, 1345, 1371, 1378, 1400, 1425], "ζ = 1/2*": [-787, -707, 33, 53, 86, 97, 106, 106, 120, 129, 130, 132, 162, 166, 174, 195, 220, 316, 331, 362, 366, 457, 466, 484, 549, 556, 571, 651, 685, 696, 859, 904, 949, 987, 1094, 1122, 1160, 1181, 1226, 1293, 1312, 1313, 1336, 1339, 1371, 1376, 1405, 1424], "ζ = 1": [-749, -749, 51, 51, 78, 78, 107, 107, 120, 120, 154, 154, 162, 162, 170, 170, 289, 289, 366, 366, 381, 381, 484, 484, 570, 570, 590, 590, 685, 685, 867, 867, 932, 932, 1121, 1121, 1156, 1156, 1261, 1261, 1310, 1310, 1315, 1315, 1372, 1372, 1421, 1421]}, "(ζ, ζ, 0)": {"ζ = 0": [-746, -732, 0, 0, 0, 72, 100, 101, 116, 124, 124, 126, 159, 167, 202, 206, 222, 317, 350, 363, 393, 400, 481, 486, 546, 558, 560, 685, 689, 703, 850, 878, 970, 1080, 1091, 1112, 1174, 1188, 1208, 1304, 1315, 1317, 1318, 1360, 1370, 1386, 1387, 1428], "ζ = 1/8*": [-746, -734, 14, 36, 41, 78, 102, 102, 115, 122, 123, 126, 160, 167, 201, 203, 218, 319, 334, 361, 400, 410, 480, 485, 546, 556, 562, 683, 686, 702, 854, 882, 966, 1076, 1081, 1111, 1170, 1200, 1204, 1302, 1303, 1319, 1331, 1358, 1371, 1385, 1389, 1425], "ζ = 1/4*": [-745, -739, 36, 62, 74, 86, 99, 112, 114, 120, 120, 130, 161, 166, 195, 198, 212, 303, 325, 356, 416, 429, 476, 482, 546, 551, 568, 666, 687, 699, 868, 893, 958, 1036, 1084, 1110, 1168, 1194, 1222, 1295, 1298, 1320, 1340, 1352, 1371, 1381, 1395, 1417], "ζ = 1/2": [-744, -744, 72, 72, 93, 93, 102, 102, 115, 115, 143, 143, 162, 162, 191, 191, 233, 233, 342, 342, 451, 451, 467, 467, 546, 546, 607, 607, 692, 692, 925, 925, 937, 937, 1098, 1098, 1175, 1175, 1278, 1278, 1297, 1297, 1346, 1346, 1374, 1374, 1406, 1406]}, "(0, 0, ζ)": {"ζ = 0": [-732, -732, -551, 0, 0, 0, 100, 100, 116, 124, 124, 126, 126, 159, 206, 206, 222, 271, 317, 363, 393, 393, 404, 486, 546, 546, 558, 564, 689, 689, 703, 878, 970, 1080, 1091, 1091, 1174, 1188, 1188, 1210, 1315, 1318, 1318, 1333, 1360, 1370, 1387, 1387], "ζ = 1/2*": [-743, -743, -349, 51, 51, 86, 86, 106, 120, 120, 129, 136, 141, 141, 196, 196, 242, 244, 328, 357, 386, 388, 388, 492, 510, 555, 555, 651, 676, 685, 685, 900, 959, 1041, 1102, 1102, 1174, 1174, 1227, 1229, 1314, 1314, 1314, 1325, 1375, 1379, 1379, 1400], "ζ = 1": [-749, -749, 51, 51, 78, 78, 107, 107, 120, 120, 154, 154, 162, 162, 170, 170, 289, 289, 366, 366, 381, 381, 484, 484, 570, 570, 590, 590, 685, 685, 867, 867, 932, 932, 1121, 1121, 1156, 1156, 1261, 1261, 1310, 1310, 1315, 1315, 1372, 1372, 1421, 1421]}}, "density_of_states": {"bin_width_cm-1": 100, "percent_of_modes": [8, 19, 4, 6, 7, 6, 6, 1, 1, 5, 3, 6, 4, 15, 1], "percent_imaginary": 4.9}, "mean_frequency_cm-1": null, "zero_point_energy_meV_per_atom": null, "vibrational_entropy_J_per_K_mol_atoms": null, "isochoric_heat_capacity_J_per_K_mol_atoms": null}, "measured": ["The measured heat capacity is 14.57 J/(K·mol of atoms), at 298 K (assessed by Wagman et al., NBS Technical Note 270-8, 1981).", "The measured standard entropy is 16.86 J/(K·mol of atoms), at 298 K (assessed by Wagman et al., NBS Technical Note 270-8, 1981).", "A measured heat capacity is at constant pressure, and so tends to lie above one at constant volume. It also includes any share of the spins and of the conduction electrons.", "A measured entropy includes any share of the spins and of the conduction electrons, and what expansion adds, which a value at a fixed volume leaves out."], "ground_state": {"method": "r²SCAN", "program": "our DFT code", "energy_above_hull_meV_per_atom": 10, "magnetic_order": "none"}, "notes_on_the_results": {"notes": ["There are imaginary modes at 4 of the 4 wavevectors that were calculated. The lowest calculated mode is 749i cm⁻¹ at the zone-boundary point q = (0, 0, 1). It has 72% of its kinetic energy on H, 16% on P and 11% on O, and moves the atoms mostly perpendicular to c. H moves furthest. So the crystal would distort at 0 K, unless zero-point motion prevents it. Heat can make such a structure stable, which harmonic phonons can't show.", "The sums over the modes don't count as values, since they need every mode to be real. With every imaginary mode, which is 4.9% of all, taken as a real one of the same size, the sums over the zone give a mean frequency of 653 cm⁻¹, a zero-point energy of 121.5 meV per atom, and at 298 K an entropy of 15.3 and a heat capacity of 13.3 J/(K·mol of atoms). The lowest gap in the spectrum runs from 492 to 504 cm⁻¹.", "The remaining notes are on the crystal's structure and ground state.", "The crystal lies 10 meV per atom above another structure of this formula, a measured one (COD 1008175) in space group Fdd2."]}, "run_times": {"this_property": ["Our DFT code, r²SCAN single point, 15 runs (16 atoms, 4×4×4 k-mesh): 22 to 36 s each on 4 vCPUs (Intel Xeon), summing to 8.1 min.", "Our DFT code, r²SCAN single point, 44 runs (32 atoms, 32 k-points): 6 to 32 s each on 16 vCPUs, summing to 10 min.", "Our DFT code, r²SCAN DFPT permittivity and Born charges with their ground state (16 atoms, 45 k-points, further k-points of its own for the field's response): 11 s on 16 vCPUs (Intel Xeon).", "phonopy, phonon spectrum and thermal properties from given force constants (16 atoms): 7 s on 4 vCPUs (Intel Xeon).", "phonopy, phonon density of states from given force constants (16 atoms): 3 s on 4 vCPUs (Intel Xeon).", "phonopy, phonon dispersion from given force constants (16 atoms): 2 s on 4 vCPUs (Intel Xeon).", "Together these used 3.3 vCPU-hours."]}}